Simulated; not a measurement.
{"molecule": "Ti(NMe2)3(OSiH3)", "what": "How tris(dimethylamido)(siloxo)titanium ionises, takes up an electron and breaks into ions, in the gas", "formula": "C6H21N3OSiTi", "ligands": {"NMe2": "dimethylamido", "OSiH3": "siloxo"}, "about": "Each species is calculated as one molecule in vacuum, in its lowest form found. Molecules are chosen to fill series, and some have never been made.", "series": ["The ions of M(NMe2)3(OSiH3), in the gas", "The ions of Ti(NMe2)3X, in the gas", "Ions by the loss of NMe2 from M(NMe2)3(OSiH3), in the gas", "Ions by the loss of NMe2 from Ti(NMe2)3X, in the gas", "Ions by the loss of OSiH3 from M(NMe2)3(OSiH3), in the gas", "Ions by the loss of X from Ti(NMe2)3X, in the gas"], "method": {"program": "PySCF 2.15.1, with density fitting. Our own code converges most of its orbitals, by direct minimisation, moves the atoms, and does some of its sums in a faster order.", "structures": "Relaxed in ωB97X-D3(BJ) and def2-TZVP (def2-SVP on C and H past 12 atoms), with core potentials beyond Kr, and with diffuse s and p functions for an anion. Differences of its forces gave the harmonic vibrations. Hirshfeld's charges and spins rest on spherical, spin-restricted Hartree–Fock atoms in their ground configurations, with fractional fillings.", "search": "A neutral's shapes, conformers and spins were searched with the learned potential OrbMol-v2, and then with DFT. Each ion was relaxed in its likely spins, first in def2-SVP, from the neutral's structure, from forms that the potential proposed and, with up to 8 atoms, from stretched and bent ones. NMe2⁺ also started with a hydrogen moved on to the radical's N, O or S. An ion is given in the lowest form that any start reached, even if its bonds changed. Other isomers weren't searched for, and may lie lower.", "energies": "Differences of single points on those structures, with all electrons and scalar relativity (X2C), in x2c-TZVPPall with diffuse s, p and d functions (on H, x2c-TZVPall with a diffuse s). Each electronic state is the lowest found in ωB97X-D3(BJ), and the other methods start from it. Open shells are unrestricted, and so is a singlet where that was found to lower it. The main method is ωB97M-V, whose VV10 term is added after convergence, and B2GP-PLYP is a double hybrid. Each species has the spin that is lowest in ωB97M-V, unless all three other functionals put another lower. PBE0, and r²SCAN more so, tend to spread a hole or an extra electron too widely, which makes such ions too stable. An anion counts only if it holds its electron, in ωB97M-V and at its own structure, since the energy of one that doesn't depends on the basis.", "shared_terms": "Every method's value includes the same spin–orbit shift, from two-component X2C with Boettger's screening, in a split-valence basis, with 30% exact and 70% non-collinear Slater exchange, whose spin part is scaled where a transition metal's spin would otherwise change. In tests that scaling itself lowered a state by up to 0.14 eV (2% of an ionisation energy), and which states had it isn't recorded. The shift can also miss much of a degenerate level's lowering, which matters most in small radicals of heavy metals. Adiabatic values and thresholds are for 0 K, with the same unscaled zero-point energies. Vertical ones have none. An affinity is positive where the anion lies below the neutral.", "neutrals_whose_search_was_refined_in_PBE0-D3(BJ)_in_dft": ["Ti(NMe2)3(OSiH3)", "Ti(NMe2)2(OSiH3)", "NMe2", "Ti(NMe2)3", "SiH3O"]}, "checks_against_measurements": ["On 24 measured vertical ionisation energies of transition metals' compounds (d⁰ and d¹⁰ halides and oxides, metallocenes and two carbonyls), ωB97M-V is off by a mean of 0.22 eV (2.3%), which passes the limit of 5% that was set beforehand, as do its trends. It had no case like this one, so this counts as unchecked.", "On 23 measured adiabatic ionisation energies of transition metals' compounds (small oxides, carbonyls, Cp compounds and three monofluorides), ωB97M-V is off by a mean of 0.22 eV (2.9%), which passes the limit of 5% that was set beforehand, as do its trends. It had no case like this one, so this counts as unchecked.", "On 36 measured adiabatic electron affinities of transition metals' compounds (mostly oxides and carbonyls, with only two halides), ωB97M-V is off by a mean of 0.20 eV (9.8%), which passes the limit of 12% that was set beforehand, as do its trends. It had no case like this one, so this counts as unchecked.", "On 14 measured vertical detachment energies (two thirds of them of metal halides' closed-shell anions), ωB97M-V is off by a mean of 0.13 eV (2.7%), but that is too few to judge. It gave no value for 1 more. Its mean signed error is -2.0%, and its largest is 0.22 eV. Its differences between related molecules are 17% off, and 5 of the 5 that are clearly not zero have the right sign. The other methods' mean errors are PBE0-D3(BJ) 11.1% on 14, r²SCAN-D4 15.0% on 14, B2GP-PLYP-D3(BJ) 5.4% on 14, CCSD(T) 1.2% on 14.", "On 16 measured thresholds of dissociative ionisation (of halomethanes, three hydrides and three carbonyls), ωB97M-V is off by a mean of 0.25 eV (2.1%), which passes the limit of 3% that was set beforehand, as do its trends. It had no case like this one, so this counts as unchecked.", "Vertical affinities and the other thresholds have no check of their own."], "check_of_the_search": "120 of these molecules, of up to 25 atoms, were drawn at random and calculated again from other starts, with twice the search. Of 63 main-group ones, 59 kept their ionisation energies and adiabatic affinity within 0.05 eV (about 0.5% of an ionisation energy), and in 1 a value changed by over 0.2 eV or only one search found the ion. Of 57 with a transition metal, 54 kept their ionisation energies and adiabatic affinity within 0.05 eV (about 0.5% of an ionisation energy), and in none a value changed by over 0.2 eV or only one search found the ion.", "check_in_a_second_code": "Psi4 1.11 repeated ωB97M-V's single points for 56 small molecules drawn at random, from its own first guess and with no search for the electronic state. Of 99 adiabatic ionisation energies and affinities, 88 agree within 0.02 eV (about 0.2% of an ionisation energy, or 1% of an affinity), and 9 differ by over 0.1 eV. In 8 of those Psi4's total energies are the higher, as they would be if it stopped in a higher state. The median difference is 0.3 meV. ", "doubts": ["For 53 smaller compounds of Ti(IV), ωB97M-V's adiabatic affinities were a median 0.24 eV (14%) above CCSD(T)'s, its covalent bond energies 0.31 eV (8%) below, and its thresholds of attachment 0.37 eV (15%) below. The double hybrid's medians were within about 0.1 eV.", "Some of these results are doubtful; see the notes after them."], "ionisation": {"vertical_ionisation_energy": {"eV": {"ωB97M-V": 7.95, "PBE0-D3(BJ)": 7.58, "r²SCAN-D4": 7.32, "B2GP-PLYP-D3(BJ)": 7.88}, "agreement": "They agree on its sign, and span 0.63 eV (8% of ωB97M-V's).", "of_which_eV": {"spin–orbit": 0.0}}, "adiabatic_ionisation_energy": {"eV": {"ωB97M-V": 7.06, "PBE0-D3(BJ)": 6.87, "r²SCAN-D4": 6.77, "B2GP-PLYP-D3(BJ)": 6.99}, "agreement": "They agree on its sign, and span 0.29 eV (4% of ωB97M-V's).", "of_which_eV": {"zero-point": 0.0, "spin–orbit": 0.0}}, "the_ion's_relaxation_from_the_neutral's_structure_in_ωB97M-V_eV": -0.88, "the_orbital_that_is_emptied_in_ωB97M-V": {"percent_on": {"N 2p": 67, "H 1s": 17, "Ti 3d": 10}, "rms_radius_Å": 1.6, "without_that_electron_it_is_a": "doublet"}}, "attachment": {"adiabatic_electron_affinity": {"eV": {"ωB97M-V": 0.65, "PBE0-D3(BJ)": 0.48, "r²SCAN-D4": 0.2, "B2GP-PLYP-D3(BJ)": 0.24}, "agreement": "They agree on its sign, and span 0.45 eV (69% of ωB97M-V's).", "of_which_eV": {"zero-point": 0.12, "spin–orbit": 0.0}}, "anion's_vertical_detachment_energy": {"eV": {"ωB97M-V": 1.37, "PBE0-D3(BJ)": 1.16, "r²SCAN-D4": 0.81, "B2GP-PLYP-D3(BJ)": 0.91}, "agreement": "They agree on its sign, and span 0.56 eV (41% of ωB97M-V's).", "of_which_eV": {"spin–orbit": 0.0}}, "the_extra_electron's_orbital_in_the_relaxed_anion_in_ωB97M-V": {"percent_on": {"Ti 3d": 89}, "rms_radius_Å": 1.2, "without_that_electron_it_is_a": "singlet"}, "notes": ["At the neutral's structure, Ti(NMe2)3(OSiH3)⁻ isn't bound in these calculations, so no vertical affinity is given."]}, "breaking": {"a_threshold_is": "The least energy that an electron has to bring, for two parts at rest in their lowest forms. An ion can appear later than that, since no barrier or rate of breaking is calculated, and attachment happens only at the molecule's resonances, which aren't calculated either. A negative threshold means that the step gives out energy. To break a bond into neutrals or an ion pair, an electron usually has to excite the molecule first, which can take several eV more than the energy given. Only the breaks that are listed were calculated, and another, such as one within a ligand or the loss of H2 or HX, may need less.", "breaks": [{"parts": [{"species": "Ti(NMe2)2(OSiH3)", "name": "bis(dimethylamido)(siloxo)titanium", "spins": {"Ti(NMe2)2(OSiH3)": "doublet", "Ti(NMe2)2(OSiH3)⁺": "singlet", "Ti(NMe2)2(OSiH3)⁻": "triplet"}, "in_ωB97M-V_eV": {"adiabatic ionisation energy": 6.22, "adiabatic electron affinity": 0.26}}, {"species": "NMe2", "name": "dimethylaminyl radical", "spins": {"NMe2": "doublet", "NMe2⁺": "singlet", "NMe2⁻": "singlet"}, "in_ωB97M-V_eV": {"adiabatic ionisation energy, to NMe2⁺ (rearranged)": 5.76, "adiabatic electron affinity": 0.47}, "notes": ["NMe2⁺ has 1 stretched or broken C–H bond (1.97 Å) and 1 new N–H contact at a bonding distance (1.02 Å).", "In the search's def2-SVP, the lowest form with the neutral's bonds is a triplet 3.2 eV higher, which may not be a minimum."]}], "thresholds": [{"bond dissociation energy at 0 K": "Ti(NMe2)3(OSiH3) → Ti(NMe2)2(OSiH3) + NMe2", "eV": {"ωB97M-V": 3.2, "PBE0-D3(BJ)": 3.21, "r²SCAN-D4": 3.32, "B2GP-PLYP-D3(BJ)": 3.57}, "agreement": "They agree on its sign, and span 0.37 eV (12% of ωB97M-V's).", "of_which_eV": {"zero-point": -0.13, "spin–orbit": 0.0}}, {"dissociative ionisation": "e⁻ + Ti(NMe2)3(OSiH3) → Ti(NMe2)2(OSiH3)⁺ + NMe2 + 2 e⁻", "eV": {"ωB97M-V": 9.42, "PBE0-D3(BJ)": 9.29, "r²SCAN-D4": 9.22, "B2GP-PLYP-D3(BJ)": 9.4}, "agreement": "They agree on its sign, and span 0.20 eV (2% of ωB97M-V's).", "of_which_eV": {"zero-point": -0.07, "spin–orbit": 0.0}, "dissociation_energy_of_Ti(NMe2)3(OSiH3)⁺_into_these_in_ωB97M-V_eV": 2.35}, {"dissociative ionisation": "e⁻ + Ti(NMe2)3(OSiH3) → Ti(NMe2)2(OSiH3) + NMe2⁺ (rearranged) + 2 e⁻", "eV": {"ωB97M-V": 8.95, "PBE0-D3(BJ)": 9.09, "r²SCAN-D4": 9.31, "B2GP-PLYP-D3(BJ)": 9.3}, "agreement": "They agree on its sign, and span 0.36 eV (4% of ωB97M-V's).", "of_which_eV": {"zero-point": 0.02, "spin–orbit": 0.0}, "dissociation_energy_of_Ti(NMe2)3(OSiH3)⁺_into_these_in_ωB97M-V_eV": 1.89}, {"dissociative attachment": "e⁻ + Ti(NMe2)3(OSiH3) → Ti(NMe2)2(OSiH3)⁻ + NMe2", "eV": {"ωB97M-V": 2.94, "PBE0-D3(BJ)": 2.95, "r²SCAN-D4": 3.12, "B2GP-PLYP-D3(BJ)": 3.42}, "agreement": "They agree on its sign, and span 0.48 eV (16% of ωB97M-V's).", "of_which_eV": {"zero-point": -0.22, "spin–orbit": 0.0}, "dissociation_energy_of_Ti(NMe2)3(OSiH3)⁻_into_these_in_ωB97M-V_eV": 3.59}, {"dissociative attachment": "e⁻ + Ti(NMe2)3(OSiH3) → Ti(NMe2)2(OSiH3) + NMe2⁻", "eV": {"ωB97M-V": 2.73, "PBE0-D3(BJ)": 2.81, "r²SCAN-D4": 2.92, "B2GP-PLYP-D3(BJ)": 3.11}, "agreement": "They agree on its sign, and span 0.38 eV (14% of ωB97M-V's).", "of_which_eV": {"zero-point": -0.2, "spin–orbit": 0.0}, "dissociation_energy_of_Ti(NMe2)3(OSiH3)⁻_into_these_in_ωB97M-V_eV": 3.38}, {"ion pair": "e⁻ + Ti(NMe2)3(OSiH3) → Ti(NMe2)2(OSiH3)⁻ + NMe2⁺ (rearranged) + e⁻", "eV": {"ωB97M-V": 8.69, "PBE0-D3(BJ)": 8.84, "r²SCAN-D4": 9.11, "B2GP-PLYP-D3(BJ)": 9.16}, "agreement": "They agree on its sign, and span 0.47 eV (5% of ωB97M-V's).", "of_which_eV": {"zero-point": -0.07, "spin–orbit": 0.0}}]}, {"parts": [{"species": "Ti(NMe2)3", "name": "tris(dimethylamido)titanium", "spins": {"Ti(NMe2)3": "doublet", "Ti(NMe2)3⁺": "singlet", "Ti(NMe2)3⁻": "triplet"}, "in_ωB97M-V_eV": {"adiabatic ionisation energy": 5.76, "adiabatic electron affinity": 0.04}}, {"species": "SiH3O", "name": "siloxy radical", "spins": {"SiH3O": "doublet", "SiH3O⁺": "singlet", "SiH3O⁻": "singlet"}, "in_ωB97M-V_eV": {"adiabatic ionisation energy, to SiH3O⁺ (rearranged)": 6.13, "adiabatic electron affinity": 3.17}, "notes": ["SiH3O⁺ has 1 stretched or broken Si–H bond (2.31 Å) and 1 new O–H contact at a bonding distance (0.97 Å).", "In the search's def2-SVP, the lowest form with the neutral's bonds is a triplet 5.1 eV higher, which may not be a minimum."]}], "thresholds": [{"bond dissociation energy at 0 K": "Ti(NMe2)3(OSiH3) → Ti(NMe2)3 + SiH3O", "eV": {"ωB97M-V": 5.24, "PBE0-D3(BJ)": 5.21, "r²SCAN-D4": 5.38, "B2GP-PLYP-D3(BJ)": 5.68}, "agreement": "They agree on its sign, and span 0.47 eV (9% of ωB97M-V's).", "of_which_eV": {"zero-point": -0.12, "spin–orbit": 0.0}}, {"dissociative ionisation": "e⁻ + Ti(NMe2)3(OSiH3) → Ti(NMe2)3⁺ + SiH3O + 2 e⁻", "eV": {"ωB97M-V": 10.99, "PBE0-D3(BJ)": 10.82, "r²SCAN-D4": 10.78, "B2GP-PLYP-D3(BJ)": 10.97}, "agreement": "They agree on its sign, and span 0.21 eV (2% of ωB97M-V's).", "of_which_eV": {"zero-point": -0.03, "spin–orbit": 0.0}, "dissociation_energy_of_Ti(NMe2)3(OSiH3)⁺_into_these_in_ωB97M-V_eV": 3.93}, {"dissociative ionisation": "e⁻ + Ti(NMe2)3(OSiH3) → Ti(NMe2)3 + SiH3O⁺ (rearranged) + 2 e⁻", "eV": {"ωB97M-V": 11.37, "PBE0-D3(BJ)": 11.5, "r²SCAN-D4": 11.77, "B2GP-PLYP-D3(BJ)": 11.78}, "agreement": "They agree on its sign, and span 0.41 eV (4% of ωB97M-V's).", "of_which_eV": {"zero-point": -0.01, "spin–orbit": 0.0}, "dissociation_energy_of_Ti(NMe2)3(OSiH3)⁺_into_these_in_ωB97M-V_eV": 4.31}, {"dissociative attachment": "e⁻ + Ti(NMe2)3(OSiH3) → Ti(NMe2)3⁻ + SiH3O", "eV": {"ωB97M-V": 5.2, "PBE0-D3(BJ)": 5.14, "r²SCAN-D4": 5.37, "B2GP-PLYP-D3(BJ)": 5.72}, "agreement": "They agree on its sign, and span 0.58 eV (11% of ωB97M-V's).", "of_which_eV": {"zero-point": -0.25, "spin–orbit": 0.0}, "dissociation_energy_of_Ti(NMe2)3(OSiH3)⁻_into_these_in_ωB97M-V_eV": 5.85}, {"dissociative attachment": "e⁻ + Ti(NMe2)3(OSiH3) → Ti(NMe2)3 + SiH3O⁻", "eV": {"ωB97M-V": 2.07, "PBE0-D3(BJ)": 2.16, "r²SCAN-D4": 2.29, "B2GP-PLYP-D3(BJ)": 2.47}, "agreement": "They agree on its sign, and span 0.40 eV (19% of ωB97M-V's).", "of_which_eV": {"zero-point": -0.12, "spin–orbit": 0.0}, "dissociation_energy_of_Ti(NMe2)3(OSiH3)⁻_into_these_in_ωB97M-V_eV": 2.72}, {"ion pair": "e⁻ + Ti(NMe2)3(OSiH3) → Ti(NMe2)3⁺ + SiH3O⁻ + e⁻", "eV": {"ωB97M-V": 7.83, "PBE0-D3(BJ)": 7.76, "r²SCAN-D4": 7.69, "B2GP-PLYP-D3(BJ)": 7.77}, "agreement": "They agree on its sign, and span 0.14 eV (2% of ωB97M-V's).", "of_which_eV": {"zero-point": -0.04, "spin–orbit": 0.0}}]}], "notes": ["In ωB97M-V the lowest dissociative ionisation here is e⁻ + Ti(NMe2)3(OSiH3) → Ti(NMe2)2(OSiH3) + NMe2⁺ (rearranged) + 2 e⁻, at 8.95 eV. Another is lower in r²SCAN-D4.", "Of the thresholds given, the lowest whose ion keeps its own bonds is e⁻ + Ti(NMe2)3(OSiH3) → Ti(NMe2)2(OSiH3)⁺ + NMe2 + 2 e⁻, at 9.42 eV.", "In ωB97M-V the lowest dissociative attachment here is e⁻ + Ti(NMe2)3(OSiH3) → Ti(NMe2)3 + SiH3O⁻, at 2.07 eV. It's the lowest in the other methods too."]}, "structures": [{"species": "Ti(NMe2)3(OSiH3)", "spin": "singlet", "in_ωB97X-D3(BJ)": {"parts": [{"part": "Ti", "count": 1, "Hirshfeld_charge_e": 0.55}, {"part": "NMe2", "count": 3, "distances_Å": {"Ti–N": 1.877}, "Hirshfeld_charge_e": -0.08}, {"part": "OSiH3", "count": 1, "distances_Å": {"Ti–O": 1.846}, "Hirshfeld_charge_e": -0.3}], "angles_degrees": {"N–Ti–N": [107], "N–Ti–O": [112]}, "zero_point_energy_eV": 7.519, "atoms_Å": "Ti 0.000 0.000 0.000; C 1.582 -2.277 -1.222; N 0.691 -1.143 -1.319; C 0.318 -0.799 -2.678; H 2.523 -2.106 -1.782; H 1.835 -2.469 -0.170; H 1.116 -3.193 -1.635; H -0.349 0.080 -2.686; H -0.222 -1.629 -3.174; H 1.201 -0.550 -3.297; C 2.214 -0.002 1.736; N 0.836 -0.446 1.620; C 0.330 -1.106 2.802; H 2.902 -0.853 1.904; H 2.347 0.713 2.570; H 2.536 0.506 0.810; H 0.384 -0.449 3.692; H -0.719 -1.398 2.650; H 0.911 -2.021 3.032; C -2.571 0.530 1.011; N -1.824 -0.401 0.185; C -2.633 -1.446 -0.401; H -1.903 1.309 1.417; H -3.045 0.020 1.872; H -3.367 1.042 0.438; H -2.007 -2.100 -1.025; H -3.441 -1.030 -1.034; H -3.112 -2.071 0.378; Si 0.460 3.341 -0.792; O 0.264 1.775 -0.433; H 1.818 3.810 -0.397; H -0.544 4.179 -0.077; H 0.297 3.574 -2.256"}}, {"species": "Ti(NMe2)3(OSiH3)⁺", "spin": "doublet", "⟨S²⟩_in_ωB97M-V": 0.76, "starts_relaxed": {"by the learned potential": 36, "by DFT": 3}, "in_ωB97X-D3(BJ)": {"parts": [{"part": "Ti", "count": 1, "Hirshfeld_charge_e": 0.59, "Hirshfeld_spin": -0.06}, {"part": "NMe2", "count": 1, "distances_Å": {"Ti–N": 2.091}, "Hirshfeld_charge_e": 0.4, "Hirshfeld_spin": 0.91}, {"part": "NMe2", "count": 1, "distances_Å": {"Ti–N": 1.844}, "Hirshfeld_charge_e": 0.1, "Hirshfeld_spin": 0.11}, {"part": "NMe2", "count": 1, "distances_Å": {"Ti–N": 1.85}, "Hirshfeld_charge_e": 0.06, "Hirshfeld_spin": 0.03}, {"part": "OSiH3", "count": 1, "distances_Å": {"Ti–O": 1.781}, "Hirshfeld_charge_e": -0.15, "Hirshfeld_spin": 0.0}], "angles_degrees": {"N–Ti–N": [100, 105, 116], "N–Ti–O": [105, 112, 116]}, "zero_point_energy_eV": 7.519, "atoms_Å": "Ti 0.000 0.000 0.000; C 1.738 -0.989 -2.341; N 0.739 -1.387 -1.379; C 0.372 -2.778 -1.411; H 1.385 -1.217 -3.363; H 1.956 0.083 -2.257; H 2.663 -1.572 -2.179; H -0.379 -3.002 -0.643; H 1.266 -3.410 -1.264; H -0.041 -3.029 -2.406; C 2.215 0.715 1.827; N 1.207 -0.234 1.374; C 1.194 -1.493 2.107; H 3.226 0.283 1.732; H 2.051 0.977 2.886; H 2.166 1.635 1.228; H 0.936 -1.336 3.168; H 0.455 -2.189 1.677; H 2.182 -1.981 2.057; C -2.702 -0.094 -0.644; N -1.733 -0.538 0.359; C -2.347 -1.229 1.482; H -2.199 0.426 -1.476; H -3.436 0.604 -0.207; H -3.247 -0.956 -1.066; H -1.597 -1.485 2.242; H -2.844 -2.157 1.148; H -3.108 -0.589 1.959; Si -0.188 3.042 -1.498; O 0.184 1.583 -0.794; H -1.630 3.039 -1.847; H 0.637 3.176 -2.722; H 0.117 4.120 -0.531"}}, {"species": "Ti(NMe2)3(OSiH3)⁻", "spin": "doublet", "⟨S²⟩_in_ωB97M-V": 0.75, "starts_relaxed": {"by the learned potential": 36, "by DFT": 3}, "in_ωB97X-D3(BJ)": {"parts": [{"part": "Ti", "count": 1, "Hirshfeld_charge_e": 0.45, "Hirshfeld_spin": 0.88}, {"part": "NMe2", "count": 1, "distances_Å": {"Ti–N": 1.974}, "Hirshfeld_charge_e": -0.32, "Hirshfeld_spin": 0.03}, {"part": "NMe2", "count": 2, "distances_Å": {"Ti–N": 1.986}, "Hirshfeld_charge_e": -0.34, "Hirshfeld_spin": 0.03}, {"part": "OSiH3", "count": 1, "distances_Å": {"Ti–O": 1.954}, "Hirshfeld_charge_e": -0.45, "Hirshfeld_spin": 0.02}], "angles_degrees": {"N–Ti–N": [108, 111], "N–Ti–O": [104, 113]}, "zero_point_energy_eV": 7.402, "atoms_Å": "Ti 0.000 0.000 0.000; C -0.997 -2.823 -0.441; N -1.250 -1.523 0.126; C -2.458 -1.506 0.911; H -1.804 -3.147 -1.140; H -0.912 -3.619 0.333; H -0.051 -2.813 -1.008; H -2.608 -0.510 1.359; H -2.438 -2.245 1.744; H -3.364 -1.741 0.303; C -0.450 2.909 0.538; N -1.058 1.677 0.111; C -2.357 1.888 -0.466; H -1.042 3.429 1.328; H -0.321 3.645 -0.291; H 0.550 2.717 0.966; H -2.335 2.574 -1.346; H -2.784 0.930 -0.808; H -3.081 2.333 0.257; C 2.239 0.486 -1.929; N 0.954 -0.132 -1.737; C 0.375 -0.571 -2.977; H 2.653 0.821 -0.961; H 2.987 -0.210 -2.376; H 2.201 1.377 -2.601; H 0.996 -1.343 -3.492; H 0.242 0.259 -3.713; H -0.619 -1.015 -2.801; Si 1.060 -1.475 2.545; O 1.189 -0.241 1.531; H 1.239 -2.822 1.910; H -0.241 -1.535 3.288; H 2.118 -1.405 3.614"}}], "notes_on_the_results": {"doubts": ["The singlet of Ti(NMe2)2(OSiH3)⁻ lies too close to its triplet to be sure of its spin.", "The singlet of Ti(NMe2)3⁻ lies too close to its triplet to be sure of its spin."]}, "run_times": ["ωB97X-D3(BJ) relaxations of a neutral species, with its vibrations, and its single points in four functionals and with spin–orbit coupling, and its ions at that structure, its Hartree–Fock orbitals and its dipole in small fields, in PySCF, 2 runs (28 to 33 atoms): 2,676 to 2,725 s each on 16 vCPUs (AMD EPYC).", "search over the ions' shapes, conformers and spins, with the learned potential OrbMol-v2, 5 runs (5 to 33 atoms): 29 to 290 s each on 4 vCPUs (AMD EPYC).", "ωB97X-D3(BJ) relaxations of a cation, with its vibrations, and its single points in four functionals and with spin–orbit coupling, in PySCF, 2 runs (28 to 33 atoms): 1,935 to 3,441 s each on 16 vCPUs (AMD EPYC).", "ωB97X-D3(BJ) relaxations of an anion, with its vibrations, and its single points in four functionals and with spin–orbit coupling, in PySCF, 2 runs (28 to 33 atoms): 4,693 to 4,975 s each on 16 vCPUs (AMD EPYC).", "ωB97X-D3(BJ) relaxations of a neutral species, with its vibrations, and its single points in four functionals and with spin–orbit coupling, and its ions at that structure, its Hartree–Fock orbitals and its dipole in small fields, in PySCF (24 atoms): 3,390 s on 8 vCPUs (AMD EPYC).", "ωB97X-D3(BJ) relaxations of a cation, with its vibrations, and its single points in four functionals and with spin–orbit coupling, in PySCF (24 atoms): 1,997 s on 8 vCPUs (AMD EPYC).", "ωB97X-D3(BJ) relaxations of an anion, with its vibrations, and its single points in four functionals and with spin–orbit coupling, in PySCF (24 atoms): 4,714 s on 8 vCPUs (AMD EPYC).", "ωB97X-D3(BJ) relaxations of a neutral species, with its vibrations, and its single points in four functionals and with spin–orbit coupling, and its ions at that structure, its Hartree–Fock orbitals and its dipole in small fields, in PySCF, 2 runs (5 to 9 atoms): 124 to 333 s each on 4 vCPUs (AMD EPYC).", "ωB97X-D3(BJ) relaxations of a cation, with its vibrations, and its single points in four functionals and with spin–orbit coupling, in PySCF, 2 runs (5 to 9 atoms): 146 to 185 s each on 4 vCPUs (AMD EPYC, Intel Xeon).", "ωB97X-D3(BJ) relaxations of an anion, with its vibrations, and its single points in four functionals and with spin–orbit coupling, in PySCF, 2 runs (5 to 9 atoms): 72 to 236 s each on 4 vCPUs (AMD EPYC)."]}